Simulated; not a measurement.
{"material": "amorphous SiO₂/largely crystalline HfO₂ with an oxide layer of 75% Tb and 25% Ca", "family": "dipole layers between amorphous silica and largely crystalline hafnia", "design": {"dopant": "Tb", "codopant": "Ca", "share": 25}, "added_cations_1e14_per_cm2": {"Ca": 1.81, "Tb": 5.44}, "method": "Learned potentials made this structure. NEP89 quenched the two films, and PET-MAD relaxed them, and then, with every mass set to 25 u, melted the middle of the stack at 5000 K, held it at 3200 K for 4.5 ps, cooled it to 1400 K in 9 ps and then to 100 K, and relaxed it. r²SCAN in our DFT code at 500 eV (PAW, Γ point, dipole correction) then relaxed it for up to 12 steps, towards 0.12 eV/Å. Atoms tagged 0 stayed where the potentials put them, and those tagged 2 moved as one body. The undoped stacks' and crystalline oxides' values were calculated beforehand in our DFT code, with the same PAW files. A threshold shift is the vacuum step of a blank, which is the same stack with a layer of HfO₂, less this stack's. The learned potential is poor for open 4f shells, so it melted Y in place of Tb, and only the DFT relaxation tells the two apart. There Tb is trivalent, with its 4f electrons held in the core, so their levels are left out of the gap.", "check_against_measurements": "This method missed its check: for six elements, differences between mean shifts were 0.32 V off, where 0.25 was allowed and predicting no change gives 0.44. That supports a large change's direction, and not its size. The other quantities are unchecked. No measured shift was compared for Ca. No measured shift was compared for Tb.", "limits": "There is no silicon channel, gate metal or fixed charge, and the layer was put at the interface by hand. The potentials have no explicit long-range electrostatics. PET-MAD's energies favour large dipoles more than r²SCAN's do, so it probably exaggerates differences between layers. The slab's free faces can set its gap. The melt's height is fixed by an assumed volume for each oxide, which the added thickness mostly repeats.", "note": "This is one small glass. Its step scatters from glass to glass by 0.6 to 1.2 V, depending on the layer, so only the mean of many is a prediction. A state's shares are as our DFT code divides it among the atoms, and another division would give other shares.", "caution": "Some of these results are doubtful; see the notes after them.", "zero_of_the_shifts": "The blank only adds HfO₂ to HfO₂, which should shift nothing, yet its vacuum step lies 0.26 ± 0.05 V from that of the stack with no layer, for an unknown cause. So the zero of these shifts is unsure by about that much, and those from the blank were mostly more negative than the measured ones.", "threshold_shift_of_all_cells_V": {"mean": -0.544, "standard_error": 0.074, "cells": 127, "mean_from_the_stack_with_no_layer": -0.282}, "r2SCAN": {"vacuum_step_hafnia_less_silica_eV": -0.642, "slab_gap_eV": 4.176, "highest_filled_state_shares": {"O": 0.94, "Si": 0.0, "Hf": 0.02, "Tb": 0.04, "Ca": 0.01}, "lowest_empty_state_shares": {"O": 0.51, "Si": 0.06, "Hf": 0.36, "Tb": 0.02, "Ca": 0.05}, "threshold_shift_V": -0.653, "largest_force_left_eV_per_angstrom": 0.329, "dopants": {"Ca": {"effective_coordination_number": 3.87, "oxygen_bond_angstrom": 2.336, "share_of_its_oxygens_on_Si": 0.89, "share_of_its_oxygens_on_Hf": 0.11}, "Tb": {"effective_coordination_number": 5.27, "oxygen_bond_angstrom": 2.272, "share_of_its_oxygens_on_Si": 0.44, "share_of_its_oxygens_on_Hf": 0.56}}, "Si_O_Si_bridges": 41, "oxygens_on_one_Si": 14, "O_O_bonds": 0}, "structure_from_the_learned_potentials": {"cell_angstrom": [10.5, 10.5, 29.0], "elements": "O O Si O O O O Si O O O Si O O O Si O Si Si O O O O O O O Si O Si Si O O O Si O O Si O Si O Si O O O O Si O O Si O Si O O O O Si O O Si O O Si Si O O Si Si O Si Si O O O O Hf O O O O O O O O O Hf Hf O Hf Hf O O Hf O Hf O O O Hf O Hf Hf O O O O O O Hf Hf O O O Hf Hf O O Hf O Hf O O Hf O O O Hf O O O O Hf Hf O Hf O O O Hf O O O O Hf Hf O O Tb O O O O Tb Tb Tb O Ca O Ca O Tb O O Tb", "tags": "1000100110000110010010110010011010101111100110011111001110000100111100112212111222122212111221121121212122212211121212112222122111122211211121211111111111111111111", "positions_angstrom": [[6.265, 9.069, 9.913], [10.329, 9.98, 5.482], [3.38, 1.358, 6.185], [6.757, 5.049, 8.379], [0.851, 9.426, 9.914], [6.169, 8.656, 5.682], [4.841, 9.188, 7.864], [2.051, 8.741, 10.769], [5.629, 4.948, 10.946], [3.032, 5.545, 5.257], [8.821, 7.913, 5.558], [7.364, 7.682, 6.225], [7.902, 3.769, 6.41], [8.308, 7.77, 10.677], [2.78, 2.322, 10.231], [0.332, 0.782, 6.3], [10.494, 8.426, 7.59], [4.021, 2.087, 9.214], [10.331, 9.633, 8.679], [9.469, 2.91, 8.406], [8.891, 4.856, 10.124], [4.723, 3.605, 9.006], [3.432, 3.973, 12.041], [4.886, 0.786, 9.717], [10.488, 4.592, 6.702], [1.016, 7.548, 5.291], [8.834, 3.288, 9.868], [3.54, 8.05, 5.919], [9.413, 3.357, 6.845], [4.843, 4.824, 12.41], [6.334, 0.12, 14.947], [0.295, 0.471, 7.904], [9.256, 2.269, 13.8], [10.304, 8.426, 5.96], [2.172, 9.522, 12.222], [1.853, 0.997, 5.864], [8.424, 8.01, 12.396], [2.805, 10.228, 14.593], [2.698, 2.496, 11.856], [4.795, 9.662, 12.914], [5.987, 9.318, 13.985], [9.912, 2.078, 5.978], [6.963, 6.157, 5.921], [7.194, 2.944, 9.887], [1.116, 4.882, 9.26], [3.625, 4.202, 6.023], [1.872, 6.428, 7.422], [1.73, 7.176, 10.92], [7.683, 8.533, 9.333], [3.533, 8.98, 10.079], [6.17, 4.151, 9.606], [7.242, 8.876, 13.077], [3.558, 1.579, 7.792], [3.666, 2.724, 5.333], [5.707, 4.044, 13.54], [4.85, 9.675, 9.407], [9.848, 8.709, 12.673], [4.324, 0.111, 5.718], [2.386, 6.914, 5.938], [5.187, 4.408, 6.39], [7.48, 7.823, 7.824], [3.333, 10.331, 13.063], [4.714, 9.126, 6.263], [2.556, 3.998, 7.246], [5.357, 8.209, 14.971], [10.149, 2.805, 12.538], [5.097, 3.787, 15.101], [9.511, 2.419, 11.068], [6.7, 4.818, 6.767], [1.29, 4.928, 7.658], [10.269, 4.414, 12.684], [8.77, 9.726, 9.096], [6.48, 5.758, 23.679], [1.23, 8.512, 21.918], [3.037, 3.288, 18.476], [1.221, 5.785, 21.727], [1.835, 7.078, 14.288], [8.418, 7.535, 18.404], [10.075, 4.543, 16.015], [4.734, 8.514, 21.907], [4.732, 0.539, 21.722], [6.48, 0.508, 23.674], [8.026, 9.974, 17.866], [2.977, 5.76, 23.673], [9.982, 9.632, 22.216], [8.228, 1.795, 23.311], [2.998, 4.592, 20.108], [8.229, 7.044, 23.309], [1.209, 0.738, 19.497], [3.023, 1.89, 19.926], [1.22, 2.298, 12.449], [4.73, 1.797, 23.305], [4.728, 3.263, 21.916], [3.013, 8.496, 18.31], [8.217, 2.08, 17.589], [9.98, 8.197, 23.743], [6.515, 7.13, 20.046], [8.307, 0.805, 19.458], [6.478, 8.2, 23.73], [4.805, 5.976, 19.603], [4.729, 7.049, 23.3], [3.037, 7.11, 19.781], [6.477, 2.949, 23.74], [4.587, 1.99, 17.858], [1.226, 3.26, 21.916], [9.977, 5.755, 23.679], [8.236, 8.509, 21.918], [6.585, 8.529, 18.574], [9.975, 4.379, 22.209], [9.976, 2.947, 23.736], [8.031, 4.672, 18.077], [10.007, 4.978, 19.947], [8.134, 5.907, 19.611], [2.976, 4.38, 22.209], [9.964, 1.919, 19.648], [2.983, 8.199, 23.73], [9.949, 8.95, 17.635], [9.983, 0.507, 23.688], [4.704, 0.718, 19.582], [1.393, 9.846, 17.971], [2.977, 2.948, 23.736], [2.983, 9.632, 22.205], [8.235, 0.533, 21.731], [4.731, 5.784, 21.723], [0.767, 7.363, 18.398], [1.228, 1.796, 23.308], [2.984, 0.508, 23.672], [2.877, 7.573, 16.55], [4.261, 5.156, 15.428], [6.44, 9.866, 20.056], [6.489, 3.37, 18.138], [6.48, 4.381, 22.21], [8.226, 3.256, 21.916], [1.226, 7.046, 23.307], [9.945, 9.879, 19.844], [6.506, 1.873, 19.582], [8.227, 5.784, 21.727], [1.361, 5.931, 19.636], [4.742, 4.526, 18.169], [3.018, 9.865, 20.042], [1.225, 0.537, 21.727], [4.102, 2.539, 15.154], [6.486, 9.632, 22.205], [3.785, 6.946, 14.77], [6.478, 4.596, 20.056], [4.653, 9.891, 17.958], [10.039, 3.497, 17.935], [1.437, 2.139, 17.952], [3.579, 1.333, 12.52], [8.54, 6.481, 12.871], [4.963, 7.408, 18.146], [0.644, 9.016, 14.39], [4.336, 0.65, 16.038], [10.177, 6.015, 11.251], [9.954, 10.316, 15.941], [3.018, 5.543, 10.108], [6.438, 3.49, 15.993], [8.63, 4.689, 14.342], [1.589, 4.776, 17.992], [0.981, 6.176, 16.239], [4.353, 6.273, 12.84], [10.161, 7.81, 15.987], [8.346, 1.104, 15.584]]}, "structure_after_r2SCAN": {"cell_angstrom": [10.5, 10.5, 29.0], "elements": "O O Si O O O O Si O O O Si O O O Si O Si Si O O O O O O O Si O Si Si O O O Si O O Si O Si O Si O O O O Si O O Si O Si O O O O Si O O Si O O Si Si O O Si Si O Si Si O O O O Hf O O O O O O O O O Hf Hf O Hf Hf O O Hf O Hf O O O Hf O Hf Hf O O O O O O Hf Hf O O O Hf Hf O O Hf O Hf O O Hf O O O Hf O O O O Hf Hf O Hf O O O Hf O O O O Hf Hf O O Tb O O O O Tb Tb Tb O Ca O Ca O Tb O O Tb", "tags": "1000100110000110010010110010011010101111100110011111001110000100111100112212111222122212111221121121212122212211121212112222122111122211211121211111111111111111111", "positions_angstrom": [[6.308, 9.075, 9.902], [10.329, 9.98, 5.482], [3.38, 1.358, 6.185], [6.757, 5.049, 8.379], [0.877, 9.441, 9.878], [6.169, 8.656, 5.682], [4.841, 9.188, 7.864], [2.122, 8.766, 10.652], [5.745, 4.905, 10.873], [3.032, 5.545, 5.257], [8.821, 7.913, 5.558], [7.364, 7.682, 6.225], [7.902, 3.769, 6.41], [8.323, 7.646, 10.547], [2.798, 2.245, 10.198], [0.332, 0.782, 6.3], [10.494, 8.426, 7.59], [4.053, 2.081, 9.197], [10.331, 9.633, 8.679], [9.469, 2.91, 8.406], [8.868, 4.841, 10.105], [4.723, 3.605, 9.006], [3.441, 4.048, 11.881], [4.967, 0.812, 9.68], [10.488, 4.592, 6.702], [1.016, 7.548, 5.291], [8.847, 3.278, 9.862], [3.54, 8.05, 5.919], [9.413, 3.357, 6.845], [4.898, 4.816, 12.27], [6.482, 0.338, 14.529], [0.295, 0.471, 7.904], [9.384, 2.288, 13.696], [10.304, 8.426, 5.96], [2.298, 9.65, 12.045], [1.853, 0.997, 5.864], [8.489, 7.894, 12.244], [3.142, 10.141, 14.372], [2.76, 2.548, 11.795], [5.004, 9.737, 12.518], [6.243, 9.508, 13.592], [9.912, 2.078, 5.978], [6.963, 6.157, 5.921], [7.224, 2.87, 9.818], [1.133, 4.912, 9.263], [3.625, 4.202, 6.023], [1.872, 6.428, 7.422], [1.858, 7.203, 10.792], [7.703, 8.516, 9.308], [3.589, 9.007, 9.988], [6.219, 4.093, 9.564], [7.589, 9.149, 12.775], [3.558, 1.579, 7.792], [3.666, 2.724, 5.333], [5.628, 3.908, 13.372], [4.918, 9.703, 9.386], [10.072, 8.25, 12.357], [4.324, 0.111, 5.718], [2.386, 6.914, 5.938], [5.187, 4.408, 6.39], [7.48, 7.823, 7.824], [3.546, 10.378, 12.835], [4.714, 9.126, 6.263], [2.556, 3.998, 7.246], [5.755, 8.35, 14.582], [10.245, 2.866, 12.458], [5.305, 3.976, 15.02], [9.581, 2.414, 11.022], [6.7, 4.818, 6.767], [1.29, 4.928, 7.658], [10.344, 4.473, 12.562], [8.779, 9.726, 9.102], [7.009, 5.709, 23.167], [1.759, 8.463, 21.406], [3.578, 3.26, 17.854], [1.75, 5.735, 21.215], [2.187, 7.107, 13.873], [8.892, 7.524, 17.925], [10.516, 4.49, 15.581], [5.263, 8.465, 21.394], [5.261, 0.49, 21.21], [7.009, 0.459, 23.162], [8.463, 9.967, 17.35], [3.506, 5.71, 23.161], [10.511, 9.583, 21.704], [8.757, 1.746, 22.799], [3.525, 4.533, 19.572], [8.758, 6.995, 22.796], [1.749, 0.72, 19.0], [3.55, 1.863, 19.355], [1.307, 2.338, 12.411], [5.259, 1.748, 22.793], [5.257, 3.213, 21.404], [3.517, 8.508, 17.884], [8.673, 2.074, 17.191], [10.508, 8.148, 23.231], [7.011, 7.076, 19.513], [8.816, 0.756, 19.014], [7.006, 8.15, 23.218], [5.286, 5.957, 19.103], [5.258, 7.0, 22.788], [3.52, 7.067, 19.291], [7.006, 2.9, 23.228], [5.292, 1.98, 17.5], [1.754, 3.211, 21.403], [10.506, 5.706, 23.167], [8.765, 8.46, 21.406], [7.072, 8.486, 18.067], [10.504, 4.33, 21.696], [10.505, 2.898, 23.224], [8.537, 4.682, 17.549], [10.518, 4.89, 19.442], [8.663, 5.875, 19.098], [3.505, 4.331, 21.696], [10.498, 1.843, 19.162], [3.512, 8.149, 23.218], [10.418, 8.887, 17.218], [10.512, 0.457, 23.176], [5.251, 0.709, 19.13], [1.864, 9.796, 17.535], [3.506, 2.899, 23.224], [3.512, 9.582, 21.693], [8.764, 0.484, 21.218], [5.26, 5.735, 21.211], [1.155, 7.274, 17.972], [1.757, 1.746, 22.796], [3.513, 0.458, 23.16], [3.204, 7.669, 16.135], [4.678, 5.462, 15.193], [6.953, 9.812, 19.548], [7.007, 3.345, 17.779], [7.009, 4.331, 21.698], [8.755, 3.206, 21.404], [1.756, 6.997, 22.795], [10.409, 9.806, 19.357], [7.07, 1.848, 19.249], [8.756, 5.734, 21.215], [1.871, 5.857, 19.132], [5.274, 4.535, 17.68], [3.54, 9.842, 19.571], [1.754, 0.488, 21.215], [4.123, 2.949, 15.503], [7.015, 9.582, 21.693], [4.137, 7.161, 14.418], [7.013, 4.562, 19.558], [5.085, 9.925, 17.461], [10.572, 3.434, 17.455], [1.98, 2.057, 17.41], [3.716, 1.461, 12.521], [8.298, 6.439, 12.85], [5.418, 7.42, 17.652], [0.918, 8.936, 14.006], [4.597, 0.774, 15.719], [10.291, 6.044, 11.105], [10.379, 10.243, 15.528], [3.134, 5.615, 9.994], [6.777, 3.604, 15.624], [8.717, 4.719, 14.344], [2.104, 4.723, 17.471], [1.411, 6.105, 15.758], [4.521, 6.326, 12.548], [10.515, 7.711, 15.588], [8.642, 0.947, 15.313]]}, "notes_on_the_results": {"known_limit": "Where our DFT code holds a lanthanide's 4f shell in the core, it uses pslibrary's PAW files with an added f projector. That projector was set by agreement with VASP, so a repeat in VASP isn't wholly independent. "}, "run_times": ["melt and quench of 2 cells with the learned potential PET-MAD, 64 runs (163 atoms): 2,043 to 5,479 s each on 4 vCPUs (AMD EPYC, Intel Xeon).", "r²SCAN relaxation in our DFT code, 127 runs (163 atoms): 131 to 1,026 s each on 16 vCPUs (AMD EPYC, Intel Xeon).", "HSE06 single point in our DFT code, 4 runs (163 atoms): 568 to 912 s each on 16 vCPUs (AMD EPYC, Intel Xeon)."]}